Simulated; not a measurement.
{"title": "Selective deposition: binding and first reactions of SiH₄ [silane] on bare Si₀.₅Ge₀.₅(100), with buckled dimers (p(2×2))", "notation": "A star marks what is bound to the surface.", "series": [{"series": "Selective deposition: SiH₄ [silane] on each surface", "what_changes": "the surface"}, {"series": "Selective deposition: each precursor on bare Si₀.₅Ge₀.₅(100), with buckled dimers (p(2×2))", "what_changes": "the precursor"}], "method": {"slab": "The slab was cut from the bulk crystal, with 7 atomic layers and an H-capped back. The lowest 2 layers and their H are held. For this record DFT relaxed all but the 32 held atoms of the slab's 72 (Ge₂₈Si₂₈H₁₆), in a periodic cell of 11.07 by 11.07 Å at 90° (1.22 nm²) that is 27.5 Å high.", "dft": "Plane-wave PAW DFT, with a cutoff of 510 eV (around which the plane waves fade out), a 2×2 mesh of k-points shifted from Γ by 0.5 and 0.5 of a step, Gaussian smearing of 0.01 eV and a dipole correction. Each gas is one molecule in a box, at the same cutoff. Structures were converged on r²SCAN+rVV10's own forces, to 0.03 eV/Å unless a doubt says otherwise, by our optimiser, in which a learned potential only chooses the next point. Each energy is then a single point with a search for lower electronic states, magnetic ones included. The values in HSE06-D3(BJ), optB88-vdW and rev-vdW-DF2 are such single points on r²SCAN+rVV10's structures, and not those methods' own minima or saddles. ωB97M-V was run only where r²SCAN+rVV10 gives the slab a gap of over 1.2 eV in all the states concerned.", "search_for_poses": "Poses of the whole molecule were proposed by the learned potential PET-MAD-S 1.6.0 and another learned potential, from 208 starts and by brief heating. DFT relaxed 7 of the lowest. The bound state is the lowest that stayed whole, of those and of the reactions' own starts, and a lower one may exist.", "search_for_reactions": "The sorts of reaction were chosen by rule, from the molecule's groups and the face's sites. Each was searched with the potential PET-MAD (PET-MAD-S 1.6, learned from r²SCAN without spin), with D3(BJ) added, from many docked starts at a few sites of each kind and from the lowest poses, by climbing from half-made bonds and by driving them. A second search with a learned potential proposed further paths. DFT followed the likeliest paths of the likeliest sorts, going by their tops and by how firmly their products are held. A product is its own path's, and a lower one may lie at another site. A saddle has a negative curvature in DFT, and was followed down on both sides. No barrier was searched for between the gas, the bound state and a path's own start. A lower path, or another reaction altogether, may exist.", "warnings": "The optimiser's points go through the program's interface for dynamics, which can warn of a trajectory's energy whenever the search jumps to an unrelated structure. A real change of electronic state at a given structure shows against its single point, and is then listed as a doubt.", "states": "All of these are r²SCAN+rVV10's, unless a key names another method. An atom's number is its place in the cell, and a bonded neighbour is any atom within about 1.3 times the sum of the covalent radii, which at a saddle can be a mere contact. Energies count from the surface before the step, with any arriving gas far away. An imaginary wavenumber is from DFT's curvature along a direction that the optimiser's model gave, so its size is a lower limit. Bader's charges are left out where their basins were doubtful, and on a slab with covalent bonds between like atoms, where their signs can mislead. Löwdin's are on another scale, and are too positive by the electrons that their orbitals miss, as their mean shows. A slab's gap and edges are those of the whole thin slab at its k-points, surface states and underside included, so they aren't the material's own. Those points omit Γ, so they can overstate even the slab's gap, and serve only to compare states. Where a molecule has no bound empty level, its LUMO is a state of its box. The dipole is the whole cell's, and is positive where its positive end is on top. Lists of vibrations hold the other atoms still, and so can give a smaller imaginary one. Positions are those of the molecule and the atoms that hold it, with the vacuum along +z."}, "known_errors": ["This method's transition states missed our check against measurements: r²SCAN+rVV10 put 18 of 19, mostly of small molecules on silicon and metals, lower against the gas than experiments do, and was off by 0.38 eV on average (76% of their mean size, or 3.7 decades in a rate at 250 °C), and rev-vdW-DF2 by 0.30 eV (59%). A second check judged r²SCAN+rVV10's mean errors by pass marks that we fixed beforehand. Its measurements are mostly of small molecules, and its desorptions mostly of weakly bound ones, near 200 K. The 55 free-energy barriers to desorption from metals were 22% off, mostly too high, which passes, but is no better than guessing one value for all (rev-vdW-DF2 was 30% off, mostly too low, and misses). Without Au and Ag r²SCAN+rVV10's error is 32%, which would miss. The 31 on bare oxides and graphite were 18% off, which passes (rev-vdW-DF2 was 29% off, and misses). The 20 prefactors of desorption were 1.5 decades off, mostly too high, which only just passes, but is no better than guessing one value for all. The 16 free-energy barriers to a first reaction on metals were 26% off, mostly too low, which misses (rev-vdW-DF2 was 26% off, mostly too low, and misses). The 14 free-energy barriers to a layer's decomposition on metals were 51% off, mostly too high, which misses, and is no better than guessing one value for all (rev-vdW-DF2 was 50% off, and misses). The worst was four times too high, in a perfect layer that left its fragments no free site, and 3 more layers gave no value. The 10 chances that a precursor reacts at a collision were 4.2 decades off, too high in 8, which misses, and is no better than guessing one value for all (rev-vdW-DF2 was 4.0 decades off, too high in 8, and misses). About half of those references are our estimates from the dose that saturates a face, whereas the calculation is for its best site. The 12 chances that H₂ or CH₄ reacts at a collision with a metal were 1.6 decades off, too high in 12, which passes (rev-vdW-DF2 was 1.0 decades off, too high in 10, and passes). The 43 full layers' densities were 27% off, which misses. On metals the outcome was right for 42 of 43 molecules that react on heating, and 18 of 27 that leave whole, which misses. Another 5 of its slowest cases hadn't ended. No rate was checked for a precursor of Mo, Ru or Hf, on a native oxide, or for any precursor on a layer.", "In r²SCAN+rVV10, 39 bound states moved by 0.02 eV on average (1% of the binding), and by 0.2 eV at most. The tops of 34 fastest reactions moved by 0.11 eV (11% of the barrier): four were lower by 0.1 to 0.5 eV, and three were higher, the worst by 0.8 and 1.2 eV. Once a slower reaction's top fell by 0.5 eV, which made it the fastest. Both searches share their potentials and their rules for sites, so they can miss the same path.", "Outside the rates, energies are electronic ones, extrapolated to no smearing, with no zero-point, thermal or entropy terms and no spin–orbit coupling. They hold for this slab and coverage, and the slab's size wasn't varied for this case.", "The face is one ideal slab, without steps, defects or impurities other than any that its description names, and it carries one such molecule in each cell.", "These are calculated steps on ideal slabs, and no forecast of whether or where a film grows, even where the methods agree. A rule that we built on such steps called 22 of 50 published cases of selective deposition rightly (44%), where always saying “no selectivity” gets 25."], "doubts": ["The alloy is one random arrangement, with each layer half Ge and every dimer Si–Ge, whereas Ge gathers at a real face.", "Scissions were searched for within a row of dimers. One across the trough between two rows is given only if a pose fell that way, and its top might be lower, as one molecule's was by 0.25 eV."], "binding": {"value": {"quantity": "adsorption energy, which is negative where it binds. With its sign turned it's the barrier to desorption, if none lies in the way of adsorption", "eV": {"r²SCAN+rVV10": -0.44, "HSE06-D3(BJ)": -0.56, "optB88-vdW": -0.38, "rev-vdW-DF2": -0.34}, "agreement": "The slab's 4 methods with dispersion agree on the sign, and span 0.22 eV, or 50% of r²SCAN+rVV10's value."}, "relaxed_poses_above_the_lowest_in_r²SCAN+rVV10_eV": "0.00, 0.01, 0.01, 0.01, 0.03, 0.03, 0.06. These are the relaxations' own energies, before any search for a lower magnetic state.", "held_by": "one of its H, which bridges to the face's Si", "shortest_distances_Å": {"its H to the face's Si": 1.81}, "its_most_stretched_bond": "Si–H, by 6%", "states": {"the surface alone": {"bonded_neighbours_Å": {"Si55": "Si47 2.32, Si48 2.33, Ge54 2.46"}, "loewdin_charges_e": {"Si55": 0.24, "mean of all atoms": 0.04}, "gap_eV": {"r²SCAN+rVV10": 0.57, "HSE06-D3(BJ)": 0.92}, "band_edges_from_the_vacuum_eV": {"r²SCAN+rVV10": {"highest_filled": -5.3, "lowest_empty": -4.73}, "HSE06-D3(BJ)": {"highest_filled": -5.44, "lowest_empty": -4.52}}, "dipole_e_Å": -0.2}, "the free molecule": {"bonded_neighbours_Å": {"Si73": "H74 1.48, H76 1.48, H75 1.48, H77 1.48", "H77": "Si73 1.48"}, "loewdin_charges_e": {"Si73": 0.56, "H77": -0.08, "mean of all atoms": 0.05}, "homo_lumo_gap_eV": {"r²SCAN+rVV10": 8.81, "HSE06-D3(BJ)": 9.02}}, "the bound molecule": {"bonded_neighbours_Å": {"Si55": "H77 1.81, Si47 2.35, Si48 2.35, Ge54 2.51", "Si73": "H76 1.47, H74 1.47, H75 1.48, H77 1.56", "H77": "Si73 1.56, Si55 1.81"}, "loewdin_charges_e": {"Si55": 0.23, "Si73": 0.65, "H77": -0.07, "mean of all atoms": 0.04}, "gap_eV": {"r²SCAN+rVV10": 0.63, "HSE06-D3(BJ)": 1.0}, "dipole_e_Å": 0.04}}, "vibrations": {"method": "r²SCAN+rVV10, harmonic, with imaginary wavenumbers written as negative", "moving_atoms": "H4Si2", "zero_point_energy_less_the_reactants_eV": 0.03, "wavenumbers_per_cm": [2286, 2269, 2235, 1755, 1053, 923, 892, 831, 792, 429, 385, 337, 301, 213, 125, 118, 67, 55]}, "positions_Å": "Si47 9.69 9.51 13.94; Si48 12.58 12.40 13.82; Ge54 13.49 8.85 15.53; Si55 11.69 10.43 14.76; Si73 10.27 12.01 16.87; H74 8.97 11.49 16.40; H75 10.37 12.04 18.34; H76 10.70 13.27 16.24; H77 11.33 10.94 16.46"}, "notes_on_the_binding": ["HSE06-D3(BJ)'s values are less sure, since the program warned of the surface alone and the bound molecule (dispersion reference change)."], "reactions": [{"sort": "scission of its Si–H bond", "equation": "SiH₄ → SiH₃* + H*", "reacting_bonds": {"where_the_path's_search_began": "with the molecule's Si brought to a Ge atom bonded to three Si, and its H to a Si atom bonded to three Ge, across the bond between those", "bonds_to_form": ["Si73–Ge50", "H74–Si53"], "bonds_to_break": ["Si73–H74"], "bonds_free_to_break_or_stay": ["Ge50–Si53"]}, "outcome": "One saddle was found on the path.", "values": [{"quantity": "barrier, from the bound molecule to the highest saddle", "eV": {"r²SCAN+rVV10": 0.4, "HSE06-D3(BJ)": 0.48, "optB88-vdW": 0.51, "rev-vdW-DF2": 0.46}, "agreement": "The slab's 4 methods with dispersion span 0.11 eV, or 27% of r²SCAN+rVV10's value."}, {"quantity": "energy of the highest saddle, from the reactants apart", "eV": {"r²SCAN+rVV10": -0.04, "HSE06-D3(BJ)": -0.08, "optB88-vdW": 0.13, "rev-vdW-DF2": 0.13}, "agreement": "The slab's 4 methods with dispersion disagree on the sign, and span 0.21 eV, about a value near zero."}, {"quantity": "reaction energy with all the products on the surface, from the reactants apart", "eV": {"r²SCAN+rVV10": -1.89, "HSE06-D3(BJ)": -1.95, "optB88-vdW": -1.61, "rev-vdW-DF2": -1.55}, "agreement": "The slab's 4 methods with dispersion agree on the sign, and span 0.40 eV, or 21% of r²SCAN+rVV10's value."}], "notes": ["HSE06-D3(BJ)'s values are less sure, since the program warned of the surface before the step, the path's start, the saddle and the path's end (dispersion reference change)."], "states": [{"state": "the path's start", "is": "a minimum", "energy_eV": -0.36, "lengths_Å": {"Si73–Ge50": 3.67, "H74–Si53": 1.83, "Si73–H74": 1.55, "Ge50–Si53": 2.48}, "bonded_neighbours_Å": {"Ge50": "Si47 2.47, Si53 2.48, Si42 2.49", "Si53": "H74 1.83, Ge46 2.38, Ge45 2.39, Ge50 2.48", "Si73": "H77 1.47, H75 1.47, H76 1.48, H74 1.55", "H74": "Si73 1.55, Si53 1.83"}, "loewdin_charges_e": {"Ge50": -0.22, "Si53": 0.28, "Si73": 0.65, "H74": -0.08, "mean of all atoms": 0.04}, "gap_eV": {"r²SCAN+rVV10": 0.62, "HSE06-D3(BJ)": 0.98}, "dipole_e_Å": 0.15}, {"state": "the saddle", "is": "a saddle", "energy_eV": -0.04, "lengths_Å": {"Si73–Ge50": 2.81, "H74–Si53": 1.56, "Si73–H74": 1.87, "Ge50–Si53": 2.56}, "angles_deg": {"H74–Si73–Ge50": 87, "Si53–Ge50–Si73": 57, "Si73–H74–Si53": 97, "Ge50–Si53–H74": 103}, "imaginary_wavenumber_per_cm": 175, "bonded_neighbours_Å": {"Ge50": "Si47 2.46, Si42 2.49, Si53 2.56, Si73 2.81", "Si53": "H74 1.56, Ge46 2.39, Ge45 2.44, Ge50 2.56, Si73 2.57", "Si73": "H77 1.48, H76 1.49, H75 1.49, H74 1.87, Si53 2.57, Ge50 2.81", "H74": "Si53 1.56, Si73 1.87"}, "loewdin_charges_e": {"Ge50": -0.18, "Si53": 0.17, "Si73": 0.6, "H74": -0.01, "mean of all atoms": 0.04}, "gap_eV": {"r²SCAN+rVV10": 0.69, "HSE06-D3(BJ)": 1.05}, "dipole_e_Å": -0.05}, {"state": "the path's end", "is": "a minimum", "energy_eV": -1.89, "lengths_Å": {"Si73–Ge50": 2.37, "H74–Si53": 1.49, "Si73–H74": 3.98, "Ge50–Si53": 2.44}, "bonded_neighbours_Å": {"Ge50": "Si73 2.37, Si47 2.41, Si42 2.42, Si53 2.44", "Si53": "H74 1.49, Ge46 2.40, Ge45 2.40, Ge50 2.44", "Si73": "H76 1.48, H77 1.48, H75 1.49, Ge50 2.37", "H74": "Si53 1.49"}, "loewdin_charges_e": {"Ge50": -0.08, "Si53": 0.23, "Si73": 0.45, "H74": -0.05, "mean of all atoms": 0.04}, "gap_eV": {"r²SCAN+rVV10": 0.62, "HSE06-D3(BJ)": 0.99}, "dipole_e_Å": -0.12}], "vibrations_at_its_top": {"method": "r²SCAN+rVV10, harmonic, with imaginary wavenumbers written as negative", "moving_atoms": "H4Si2", "zero_point_energy_less_the_reactants_eV": 0.01, "wavenumbers_per_cm": [2251, 2182, 2156, 1848, 1001, 899, 838, 762, 670, 487, 435, 325, 304, 222, 159, 125, 64, -169]}, "positions_Å": {"the saddle": "Si42 7.00 6.82 13.82; Ge45 9.52 4.17 13.85; Ge46 12.47 7.08 13.96; Si47 9.68 9.49 13.97; Ge50 8.62 7.81 15.42; Si53 10.48 6.14 14.91; Si73 10.54 7.04 17.31; H74 10.76 5.49 16.29; H75 10.57 8.53 17.36; H76 11.90 6.63 17.75; H77 9.52 6.43 18.19", "the path's end": "Si42 6.99 6.82 13.81; Ge45 9.59 4.19 13.89; Ge46 12.42 7.05 13.98; Si47 9.72 9.56 13.91; Ge50 8.81 7.70 15.14; Si53 10.58 6.01 15.10; Si73 8.06 8.35 17.30; H74 10.87 5.64 16.52; H75 6.97 9.35 17.15; H76 9.18 8.95 18.07; H77 7.53 7.17 18.02"}}], "rates": {"about": "Rates are by transition-state theory, from each named method's energies on r²SCAN+rVV10's structures, with a value for each temperature. The spread is the range of the methods' logarithms. rev-vdW-DF2 and optB88-vdW are close kin, so their agreement shows little. Gases are ideal, with their translation, rigid rotation, symmetry number and spin. Calculated vibrations are r²SCAN+rVV10's harmonic ones, of the whole molecule and of the surface's light atoms that it engages. A small imaginary one counts as real, and any under 50 cm⁻¹ is raised to that. Every site is taken to cover 0.2 nm², to match the calculated one, to ignore its neighbours and to trap each molecule that strikes it while it's empty. Desorption follows from that by detailed balance. “At once” marks a constant over kT/h, about 10¹³ s⁻¹, where this theory fails and no spread is given. A reaction's rate is how fast an unreacted site is converted for good, if that were its only reaction. A product can fall back until its by-product leaves, or until a further step uses it up, which is assumed to take a second. Only the time that a site spends unreacted is counted, so a rate can exceed that step's. The rate includes the wait for a molecule, so it can't exceed the collisions, and methods that all reach that limit may still differ on the barrier. Tunnelling, other conformers and a weakly bound molecule's free gliding are left out, so the spread isn't the whole error. These are single steps on an ideal face, and not rates of growth.", "celsius": [150, 250, 350, 450], "gas_pressure_Pa": 10, "log10_collisions_with_a_site_per_second": [4.7, 4.6, 4.6, 4.5], "the_whole_molecule": {"vibrations": "calculated", "entropy_of_adsorption_J_per_mol_K_at_250_C_and_1_bar": -122, "desorption": {"log10_prefactor_per_second_at_250_C": 14.8, "arrhenius_activation_energy_eV_at_250_C": {"r²SCAN+rVV10": 0.35, "rev-vdW-DF2": 0.25, "optB88-vdW": 0.29, "HSE06-D3(BJ)": 0.47}, "log10_rate_constant_per_second": {"r²SCAN+rVV10": [10.6, 11.4, 11.9, 12.3], "rev-vdW-DF2": [11.8, 12.4, 12.8, 13.0], "optB88-vdW": [11.3, 12.0, 12.4, 12.7], "HSE06-D3(BJ)": [9.1, 10.2, 11.0, 11.5], "spread": [2.7, 2.2, 1.8, 1.5]}}, "log10_share_of_sites_taken_if_it_did_not_react": {"r²SCAN+rVV10": [-5.9, -6.8, -7.4, -7.8], "rev-vdW-DF2": [-7.2, -7.8, -8.2, -8.5], "optB88-vdW": [-6.7, -7.4, -7.9, -8.2], "HSE06-D3(BJ)": [-4.5, -5.6, -6.4, -6.9], "spread": [2.7, 2.2, 1.8, 1.6]}}, "reactions": [{"equation": "SiH₄ → SiH₃* + H*", "vibrations": "calculated", "over_its_transition_state_from_the_bound_molecule": {"log10_prefactor_per_second_at_250_C": 12.1, "arrhenius_activation_energy_eV_at_250_C": {"r²SCAN+rVV10": 0.38, "rev-vdW-DF2": 0.45, "optB88-vdW": 0.5, "HSE06-D3(BJ)": 0.46}, "log10_rate_constant_per_second": {"r²SCAN+rVV10": [7.5, 8.4, 9.0, 9.4], "rev-vdW-DF2": [6.8, 7.8, 8.5, 9.0], "optB88-vdW": [6.2, 7.3, 8.1, 8.6], "HSE06-D3(BJ)": [6.6, 7.7, 8.4, 8.9], "spread": [1.3, 1.1, 0.9, 0.8]}}, "log10_reverse_rate_constant_per_second": {"r²SCAN+rVV10": [-9.7, -5.5, -2.6, -0.6], "rev-vdW-DF2": [-7.6, -3.8, -1.2, 0.7], "optB88-vdW": [-8.3, -4.4, -1.7, 0.2], "HSE06-D3(BJ)": [-9.8, -5.6, -2.8, -0.7], "spread": [2.2, 1.8, 1.6, 1.4]}, "log10_chance_that_a_colliding_molecule_reacts_before_it_leaves": {"r²SCAN+rVV10": [-3.1, -3.0, -3.0, -3.0], "rev-vdW-DF2": [-5.1, -4.6, -4.3, -4.8], "optB88-vdW": [-5.1, -4.7, -4.4, -4.5], "HSE06-D3(BJ)": [-2.5, -2.6, -2.6, -2.6], "spread": [2.6, 2.1, 1.8, 2.2]}, "log10_rate_per_site_per_second": {"r²SCAN+rVV10": [1.6, 1.6, 1.6, 1.6], "rev-vdW-DF2": [-0.4, 0.0, 0.2, -0.2], "optB88-vdW": [-0.5, -0.1, 0.2, 0.0], "HSE06-D3(BJ)": [2.1, 2.0, 2.0, 1.9], "spread": [2.6, 2.1, 1.8, 2.1]}}]}, "run_times": ["placing of the adsorbate's starts, by geometry alone: 2 s on 4 vCPUs (AMD EPYC).", "relaxations with a learned potential, and not DFT, 2 runs (77 atoms): 1 to 7 s each on one shared H100.", "anneals by molecular dynamics, and relaxations with a learned potential, and not DFT, 2 runs (77 atoms): 33 to 45 s each on one shared H100.", "search for poses with the learned potential PET-MAD-S 1.6.0 and D3 (77 atoms): 771 s on 16 vCPUs (AMD EPYC).", "r²SCAN+rVV10 relaxation, with the learned potential PET-MAD choosing the steps, 10 runs (72 to 77 atoms): 37 to 160 s each on 16 vCPUs (AMD EPYC, Intel Xeon).", "r²SCAN+rVV10 single point, with a search for lower electronic states, 7 runs (72 to 77 atoms): 106 to 281 s each on 16 vCPUs (AMD EPYC, Intel Xeon).", "r²SCAN+rVV10 relaxation of a molecule in the DFT code, with the learned potential PET-MAD choosing the steps (5 atoms): 15 s on 8 vCPUs (AMD EPYC).", "r²SCAN+rVV10 single point of a molecule in the DFT code, with a search for lower electronic states (5 atoms): 26 s on 8 vCPUs (AMD EPYC).", "search for the step's paths with the learned potential PET-MAD and D3(BJ) (77 atoms): 2,231 s on 16 vCPUs (Intel Xeon).", "first guesses at the step's saddles with the learned potential PET-MAD and D3(BJ) (77 atoms): 266 s on 16 vCPUs (AMD EPYC).", "searches for saddles and their ends with a learned potential, and not DFT, 3 runs (77 atoms): 14 to 102 s each on one shared H100.", "turning groups about their bonds, with no energies: 3 s on 4 vCPUs (AMD EPYC).", "checks of the proposed structures with the learned potential PET-MAD and D3(BJ) (77 atoms): 54 s on 8 vCPUs (Intel Xeon).", "r²SCAN+rVV10 search for saddles and their ends in the DFT code, with the learned potential PET-MAD choosing the steps (77 atoms): 880 s on 32 vCPUs (AMD EPYC).", "rev-vdW-DF2 single point of a molecule in the DFT code, with a search for lower electronic states (5 atoms): 15 s on 8 vCPUs (AMD EPYC).", "optB88-vdW single point of a molecule in the DFT code, with a search for lower electronic states (5 atoms): 15 s on 8 vCPUs (AMD EPYC).", "HSE06-D3(BJ) single point of a molecule in the DFT code, with a search for lower electronic states (5 atoms): 13 s on 8 vCPUs (AMD EPYC).", "rev-vdW-DF2 single point, with a search for lower electronic states, 2 runs (72 to 77 atoms): 76 to 91 s each on 16 vCPUs (AMD EPYC).", "optB88-vdW single point, with a search for lower electronic states, 2 runs (72 to 77 atoms): 102 to 206 s each on 16 vCPUs (AMD EPYC, Intel Xeon).", "HSE06-D3(BJ) single point, with a search for lower electronic states, 2 runs (72 to 77 atoms): 445 to 465 s each on 16 vCPUs (AMD EPYC).", "rev-vdW-DF2 single points on 3 structures in the DFT code, with a search for lower electronic states (77 atoms): 252 s on 16 vCPUs (AMD EPYC).", "optB88-vdW single points on 3 structures in the DFT code, with a search for lower electronic states (77 atoms): 315 s on 16 vCPUs (AMD EPYC).", "HSE06-D3(BJ) single points on 3 structures in the DFT code, with a search for lower electronic states (77 atoms): 1,363 s on 16 vCPUs (AMD EPYC).", "r²SCAN+rVV10 force constants by finite differences in the DFT code, 5 runs (72 to 77 atoms): 76 to 2,048 s each on 16 vCPUs (AMD EPYC, Intel Xeon).", "r²SCAN+rVV10 force constants by finite differences in the DFT code (5 atoms): 64 s on 8 vCPUs (AMD EPYC)."]}